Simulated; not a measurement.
{"formula": "Li4(OH)3Br", "space_group": "P2_1/m", "property": "relaxed structure and formation energy", "method": {"name": "r²SCAN", "program": "dft", "known_error": "On oxides and halides in our tests, it missed measured formation enthalpies by 0.07 eV per atom and volumes by 1% on average. Its competing phases and elements may have used one too. Put on one zero, their energies agreed within 0.13 meV per atom in nine of ten, but about one magnetic run in fifty ended in another state."}, "notes": ["The hull is built from a list of measured and predicted phases of these elements, in the same method. Most of those were relaxed by a learned potential and then loosely by DFT, which in a few left the potential's cell as it was.", "The formation energy leaves out zero-point energy, which matters with so much hydrogen.", "A label such as Li1 counts that element's sites, in the structure's order.", "The formation energy is relative to bcc Li, O₂ molecules, H₂ molecules and solid Br₂.", "Our list of phases has no other structure of this formula, so none was compared.", "The gap in r²SCAN is typically 20 to 30% too narrow, by our tests."], "values": {"formation_energy_eV_per_atom": -1.679, "energy_above_hull_meV_per_atom": 0, "cohesive_energy_eV_per_atom": 3.78, "band_gap_eV": 5.23, "gap_is_direct": true, "least_direct_gap_eV": 5.23, "density_g_per_cm3": 2.0, "volume_Å3_per_atom": 11.95, "magnetic_order": "none", "dimensions_of_bonding": 3, "is_polar": false, "nearest_neighbours_Å": {"O–H": 0.96, "Li–O": 1.92, "Li–Br": 2.56}, "neighbours": {"Li1": "3 O at 1.94 Å, 1 Li at 2.38 Å and 1 Br at 2.69 Å [LiO₃Br, with angles of 98, 114 and 129°]", "Li2": "3 O (2 at 1.93 and 1 at 1.94 Å), 3 Li (1 at 2.38 and 2 at 2.43 Å) and 1 Br at 2.56 Å [LiO₃Br, with angles of 99, 101, 110 and 131°]", "Li3": "3 O (1 at 1.92, 1 at 1.93 and 1 at 1.95 Å), 2 Li at 2.43 and 2.46 Å and 1 Br at 2.64 Å [LiO₃Br tetrahedron, angles 100 to 123°]", "O1 and O2": "1 H at 0.96 to 0.97 Å and 4 Li at 1.92 to 1.95 Å", "H1 and H2": "1 O at 0.96 to 0.97 Å, facing 1 Br at 2.63 to 2.75 Å (O–H···Br 158 to 166°)", "Br": "4 Li (1 at 2.56, 2 at 2.64 and 1 at 2.69 Å)"}, "lowest_mixture_of_other_formulas": [{"formula": "LiOH", "space_group": "P4_2/mbc", "share_of_atoms": 0.818, "formation_energy_eV_per_atom": -1.644, "structure_is_from": "our own calculations"}, {"formula": "LiBr", "space_group": "P6_3mc", "share_of_atoms": 0.182, "formation_energy_eV_per_atom": -1.743, "structure_is_from": "the Materials Project"}], "energy_above_that_mixture_meV_per_atom": -17}, "measured": ["Measured at an unlisted temperature: a = 5.454 Å, b = 7.581 Å, c = 6.502 Å and β = 93.82° (Hönnerscheid et al., Zeitschrift für anorganische und allgemeine Chemie 629, 317, 2003; COD 1535488). The relaxed volume is 2.0% smaller. In the measured cell, the relaxed fractional coordinates put every atom but H within 0.07 Å of its measured place, and every H within 0.21 Å. A measured place of H is often rough, above all where it was found with X-rays, which hardly see H and put it too near the atom that it is bonded to.", "Measured on Li4(OH)3Br (phase not stated): density 1.85 g/cm³ (solid close to peritectic temperature (289 C)).", "Measured on Li4(OH)3Br (phase not stated): density 1.85 g/cm³ (solid close to the peritectic temperature of 289 C).", "Measured: volume 12.19 Å³/atom (diffraction)."], "structure": {"cell": {"a": 5.385, "b": 7.536, "c": 6.489, "beta": 93.14}, "sites": [["Li", "2e", 0.0732, 0.25, 0.4226], ["Li", "2e", 0.4007, 0.25, 0.19], ["Li", "4f", 0.3503, 0.5216, 0.6339], ["O", "2e", 0.7543, 0.25, 0.2669], ["O", "4f", 0.2896, 0.0552, 0.3539], ["H", "2e", 0.8351, 0.25, 0.1378], ["H", "4f", 0.1948, 0.5301, 0.272], ["Br", "2e", 0.1704, 0.25, 0.8339]], "relaxed_in": "r²SCAN", "before_relaxation": {"source": "a measured one from the Crystallography Open Database", "space_group": "P2_1/m", "cell": {"a": 5.454, "b": 7.581, "c": 6.502, "beta": 93.82}, "sites": [["Li", "2e", 0.077, 0.25, 0.413], ["Li", "2e", 0.404, 0.25, 0.193], ["Li", "4f", 0.35, 0.5223, 0.635], ["O", "2e", 0.7487, 0.25, 0.27], ["O", "4f", 0.2929, 0.0561, 0.3519], ["H", "2e", 0.8125, 0.25, 0.1543], ["H", "4f", 0.2182, 0.5149, 0.2905], ["Br", "2e", 0.176, 0.25, 0.8306]]}}, "notes_on_the_results": {"notes": ["DFT reaches this structure both by itself and after a learned potential has taken the relaxation's first steps. No distortion of lower symmetry was looked for, except any that an order of spins or orbitals brings, so the crystal may be unstable against one.", "Through its 3 O and 1 Br, each Li shares edges with 3 Li, and corners with 6 Li (Li–O/Br–Li 95 to 164°).", "The LiBr in the mixture lies 7 meV per atom below its usual form, which is in space group Fm-3m (COD 9008664).", "No moments survive from a start with parallel spins.", "The band gap is direct, at Γ."]}, "run_times": {"relaxation_and_ground_state": ["r²SCAN single point, 2 runs (22 atoms, 36 k-points, spin-polarised): 11 to 13 s each on 4 vCPUs (AMD EPYC).", "r²SCAN single point (22 atoms, 144 k-points): 6 s on 16 vCPUs (AMD EPYC).", "r²SCAN relaxation, 2 runs (22 atoms): 7 s (36 k-points, 5 steps) and 7 s (24 k-points, 6 steps) on 16 vCPUs.", "r²SCAN single point with band energies (22 atoms, 36 k-points, bands at 98 k-points): 6 s on 16 vCPUs (AMD EPYC).", "r²SCAN single point with band energies (22 atoms, 36 k-points, bands at 5 k-points): 8 s on 4 vCPUs (AMD EPYC).", "Together these used 9.1 vCPU-minutes."]}}